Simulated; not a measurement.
{"formula": "Be2Te7Cl6", "space_group": "Pnnm", "property": "orbital make-up of the electronic states", "method": {"name": "r²SCAN+rVV10, with Löwdin's projections of the states", "program": "our DFT code", "known_error": "In our tests on 61 crystals, our DFT code and VASP agreed within 0.05 eV on a centre and 1 point on a share nine times in ten, but another choice of orbitals often changes a share by 10 to 60% of itself, and typically moves a centre by 0.1 eV, or by 0.3 for an early metal's d and 0.7 for a metal's p."}, "notes": ["Our DFT code projects the states on free atoms' orbitals, made orthogonal by Löwdin's method, and our own script averages over energy, so counts and shares are approximate.", "A shell's centre is the mean energy of the middle 80% of its filled states, over all its element's atoms, and its marks are the means around their 10% and 90% points. Its count includes its share of the bonds, so a formally empty shell has one too.", "Energies are from the valence-band top, and states are counted down to −17 eV. A shell may have gaps between its marks, so its centre is a mean and needn't be a level. Weight in a distant band can pull a mark far out, and the centre too.", "The shares of the highest filled and the lowest empty state are means over any states that are degenerate with them. Those within 0.3 eV can differ, since a flatter band nearby can outweigh that state.", "The rest of the states lies in shells that aren't named, such as most elements' outer s, or in no orbital, as between the atoms.", "These states are calculated without spin–orbit coupling, which would split Te 5p.", "The remaining notes are on the crystal's structure and ground state.", "The gap in r²SCAN+rVV10 is typically 20 to 30% too narrow, by our tests.", "With spin–orbit coupling a gap in r²SCAN+rVV10 is usually too narrow, so it needn't be nearer the real one than the gap without."], "caution": "The crystal's structure or ground state is in some doubt; see the notes after the results.", "structure": {"cell": {"a": 5.427, "b": 9.772, "c": 16.58}, "sites": [["Be", "4e", 0, 0, 0.0803], ["Te", "2c", 0, 0.5, 0], ["Te", "4f", 0, 0.5, 0.2408], ["Te", "8h", 0.1689, 0.1105, 0.3699], ["Cl", "4g", 0.2437, 0.9136, 0], ["Cl", "8h", 0.143, 0.1508, 0.1453]], "relaxed_in": "r²SCAN+rVV10", "starting_structure": "a measured one from the Crystallography Open Database"}, "values": {"filled_shells": {"Te 5s": {"electrons_per_atom": 1.9, "centre_eV": -10.91, "lower_mark_eV": -13.2, "upper_mark_eV": -6.1}, "Te 5p": {"electrons_per_atom": 3.8, "centre_eV": -2.63, "lower_mark_eV": -6.3, "upper_mark_eV": -0.5}, "Cl 3p": {"electrons_per_atom": 5.4, "centre_eV": -2.99, "lower_mark_eV": -5.0, "upper_mark_eV": -1.6}}, "shares_within_0.3_eV_of_the_valence_band_top_percent": {"Te 5p": 90, "Cl 3p": 5, "Te 5s": 3, "the rest": 2}, "shares_within_0.3_eV_of_the_conduction_band_bottom_percent": {"Te 5p": 90, "Cl 3p": 4, "Te 5s": 2, "the rest": 4}, "shares_of_the_highest_filled_state_percent": {"Te 5p": 88, "Cl 3p": 7, "Te 5s": 3, "the rest": 2}, "shares_of_the_lowest_empty_state_percent": {"Te 5p": 89, "Cl 3p": 5, "Te 5s": 2, "the rest": 4}}, "ground_state": {"method": "r²SCAN+rVV10", "program": "our DFT code", "energy_above_hull_meV_per_atom": 0, "magnetic_order": "none"}, "notes_on_the_results": {"notes": ["The remaining notes are on the crystal's structure and ground state.", "The ground state's band edges weren't searched for again with spin–orbit coupling, so its gap with that may be too wide."]}, "run_times": {"this_property": ["Our DFT code, r²SCAN+rVV10 single point with density of states (30 atoms, 45 k-points, 240-point k-mesh for the density of states): 60 s on 16 vCPUs (AMD EPYC)."]}}